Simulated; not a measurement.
{"formula": "HgBeO2", "space_group": "I-42d", "property": "dielectric response", "method": {"name": "r²SCAN perturbation theory, at 0 K", "program": "dft", "known_error": "In our tests against measurements, in r²SCAN, electronic permittivities of main-group and closed-shell compounds were typically 4% too high (65 crystals)."}, "notes": ["In our tests on crystals that have gaps under 1.5 eV and no Pb or Bi, the electronic permittivity was up to 40% off.", "The indices and the reflectance, at normal incidence, hold well below the gap and above the vibrations, and the polarisability is by Clausius and Mossotti's relation. A single permittivity is a mean over directions, and the single index and the reflectance follow from the mean electronic permittivity. The principal indices are listed lowest first, and the birefringence is their spread.", "Tensors have x along a and y in the plane of a and b, and a Born tensor is that of the atom at its site's listed position, with a row for each direction of the field.", "The listed frequencies are harmonic, at Γ and transverse, with each degenerate set given once, and a negative one is imaginary. Stability away from Γ wasn't calculated.", "The values leave out spin–orbit coupling."], "caution": "Some of these results are doubtful; see the notes after them.", "values": {"static_permittivity": null, "electronic_permittivity": 6.16, "ionic_permittivity": null, "refractive_index": 2.48, "principal_refractive_indices": [2.414, 2.514, 2.514], "birefringence": 0.1, "reflectance_below_the_gap": 0.181, "electronic_polarisability_Å3_per_formula_unit": 6.53, "static_permittivity_tensor": null, "electronic_permittivity_tensor": [[6.32, 0, 0], [0, 6.32, 0], [0, 0, 5.83]], "born_charges_e": [{"site": "Hg", "mean": 2.67, "tensor": [[2.68, -0.33, 0], [0.33, 2.68, 0], [0, 0, 2.67]]}, {"site": "Be", "mean": 1.95, "tensor": [[2.02, 0.65, 0], [-0.65, 2.02, 0], [0, 0, 1.82]]}, {"site": "O", "mean": -2.31, "tensor": [[-2.24, 0, 0], [0, -2.45, 0.16], [0, 0.02, -2.24]]}], "infrared_active_frequencies_cm-1": [-38, 75, 223, 325, 482, 522, 642, 693, 693], "permittivity_that_each_adds": null, "other_optical_frequencies_cm-1": [78, 434, 468, 473, 655, 663], "highest_polar_longitudinal_frequency_cm-1": 809}, "structure": {"cell": {"a": 4.696, "c": 7.843}, "sites": [["Hg", "4a", 0, 0, 0], ["Be", "4b", 0, 0, 0.5], ["O", "8d", 0.3635, 0.25, 0.125]], "relaxed_in": "r²SCAN", "starting_structure": "a calculated one from the Alexandria database"}, "ground_state": {"method": "r²SCAN", "program": "dft", "energy_above_hull_meV_per_atom": 148, "magnetic_order": "none"}, "notes_on_the_results": {"notes": ["The least direct gap is only 0.76 eV in r²SCAN, whose gaps are usually too narrow, so the electronic permittivity and the figures that grow with it may be too large. In our tests r²SCAN's ε∞ was 7% above measurement in GaAs, but 29% in Cu₂O, whose band edge has d states.", "The static permittivity is too unsure to count as a result. A vibration at Γ is imaginary, at 38i cm⁻¹, so in r²SCAN the crystal would distort, unless zero-point motion or heat holds it. The ions' response holds only at a minimum. Moving the atoms along the vibration at 38i cm⁻¹ would lower the space group to Fdd2. From the electrons and the real vibrations alone, the static permittivity would be 15.1 in the plane of a and b and 8.15 along c, with a mean of 12.8. That leaves out a polar vibration that came out imaginary or at zero, so a real crystal's value may be far higher for a field along that vibration's dipole.", "The lowest optical vibration's kinetic energy is 67% O, 17% Hg and 16% Be, and the highest one's 62% Be and 38% O.", "The remaining notes are on the crystal's structure and ground state.", "In r²SCAN, a gap as narrow as this crystal's is often half the real one, or less."]}, "run_times": {"this_property": ["r²SCAN DFPT Γ-point phonons, permittivity and Born charges with their ground state (8 atoms, 432 k-points, further k-points of its own for the field's response): 50 s on 16 vCPUs (AMD EPYC).", "r²SCAN DFPT Γ-point phonons with their ground state (8 atoms, 2,025 k-points): 1.9 min on 16 vCPUs (Intel Xeon).", "Together these used 43 vCPU-minutes."]}}